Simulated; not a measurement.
{"formula": "C4H7N3O2S", "space_group": "P2/c", "property": "relaxed structure and formation energy", "method": {"name": "r²SCAN+rVV10", "program": "dft", "known_error": "On molecular and organic crystals with hydrogen in our tests, none with a Hubbard U, it put 14 formation energies 0.1 eV per atom below their measured enthalpies, and made volumes 5% too small, on average. Its competing phases and elements may have used any of our builds. Put on one zero, their energies agreed within 0.13 meV per atom in nine of ten, but about one magnetic run in fifty ended in another state."}, "notes": ["The hull is built from a list of measured and predicted phases of these elements, in the same method. Most of those were relaxed by a learned potential and then loosely by DFT, which in a few left the potential's cell as it was.", "The formation energy leaves out zero-point energy, which matters with so much hydrogen, and in our tests those of compounds rich in N–H bonds lay 0.06 to 0.19 eV per atom below their measured enthalpies.", "The cohesive energy is relative to free atoms, and not to free molecules.", "An organic compound can lie far above the hull and still keep, since its bonds change only over high barriers.", "The groups are judged by their atoms' distances, and leave out bonds to metals.", "A label such as C1 counts that element's sites, in the structure's order.", "The formation energy is relative to graphite, H₂ molecules, O₂ molecules, N₂ molecules and orthorhombic S₈.", "Our list of phases has no other structure of this formula, so none was compared.", "In a crystal of molecules, the gap in r²SCAN+rVV10 was typically 35 to 45% narrower than by G₀W₀ in our tests."], "structure": {"cell": {"a": 11.351, "b": 3.812, "c": 14.647, "beta": 98.25}, "sites": [["C", "4g", 0.1471, 0.0617, 0.4291], ["C", "4g", 0.2483, 0.0837, 0.3852], ["C", "4g", 0.2515, 0.3702, 0.5615], ["C", "4g", 0.3514, 0.2482, 0.4289], ["H", "4g", 0.0333, 0.3633, 0.8058], ["H", "4g", 0.0662, 0.3286, 0.2293], ["H", "4g", 0.0801, 0.1821, 0.5495], ["H", "4g", 0.2475, 0.0341, 0.8179], ["H", "4g", 0.4235, 0.5053, 0.5492], ["H", "4g", 0.4279, 0.2763, 0.7256], ["H", "4g", 0.4782, 0.0355, 0.3035], ["O", "4g", 0.0496, 0.0816, 0.8968], ["O", "4g", 0.4474, 0.2885, 0.3961], ["N", "2e", 0, 0.4769, 0.25], ["N", "2f", 0.5, 0.8796, 0.25], ["N", "4g", 0.1536, 0.2142, 0.5163], ["N", "4g", 0.3476, 0.3801, 0.5172], ["S", "4g", 0.2555, 0.453, 0.1675]], "relaxed_in": "r²SCAN+rVV10", "before_relaxation": {"source": "a measured one from the Crystallography Open Database", "space_group": "P2/c", "cell": {"a": 11.331, "b": 3.94, "c": 14.695, "beta": 98.64}, "sites": [["C", "4g", 0.1477, 0.0599, 0.4292], ["C", "4g", 0.248, 0.0883, 0.3855], ["C", "4g", 0.2514, 0.3614, 0.5612], ["C", "4g", 0.3507, 0.2513, 0.4288], ["H", "4g", 0.0284, 0.391, 0.7961], ["H", "4g", 0.0539, 0.353, 0.229], ["H", "4g", 0.0908, 0.178, 0.5433], ["H", "4g", 0.2466, 0.004, 0.8256], ["H", "4g", 0.4077, 0.478, 0.5427], ["H", "4g", 0.4362, 0.228, 0.729], ["H", "4g", 0.4821, 0.027, 0.2944], ["O", "4g", 0.0501, 0.0809, 0.8965], ["O", "4g", 0.4463, 0.2956, 0.3964], ["N", "2e", 0, 0.4763, 0.25], ["N", "2f", 0.5, 0.9019, 0.25], ["N", "4g", 0.1542, 0.204, 0.5166], ["N", "4g", 0.3468, 0.3796, 0.5168], ["S", "4g", 0.2556, 0.4682, 0.1671]]}}, "values": {"formation_energy_eV_per_atom": -0.447, "energy_above_hull_meV_per_atom": 61, "cohesive_energy_eV_per_atom": 4.59, "band_gap_eV": 3.43, "gap_is_direct": true, "least_direct_gap_eV": 3.43, "density_g_per_cm3": 1.71, "volume_Å3_per_atom": 9.22, "magnetic_order": "none", "covalent_groups_of_non_metals_per_formula_unit": {"C4H3N2O2S": 1, "NH4": 1}, "dimensions_of_bonding": 0, "is_polar": false, "nearest_neighbours_Å": {"H–N": 1.02, "C–H": 1.08, "C–O": 1.26, "C–N": 1.35, "C–S": 1.69}, "neighbours": {"C1 and C4": "1 O at 1.26 Å, 1 N at 1.39 Å and 1 C at 1.40 Å", "C2": "1 H at 1.08 Å and 2 C at 1.40 Å (C–C–C 120°)", "C3": "2 N at 1.35 Å (116° apart) and 1 S at 1.69 Å", "H1 and H7": "1 N at 1.04 to 1.05 Å, facing 1 O at 1.70 to 1.74 Å (N–H···O 165 to 177°)", "H2 and H6": "1 N at 1.02 to 1.03 Å, facing 1 S at 2.27 to 2.49 Å (N–H···S 135 to 172°)", "H3 and H5": "1 N at 1.03 to 1.04 Å, facing 1 O at 1.75 to 1.81 Å (N–H···O 174 to 179°)", "H4": "1 C at 1.08 Å", "O1 and O2": "1 C at 1.26 Å", "N1 and N2": "4 H at 1.02 to 1.05 Å", "N3 and N4": "1 H at 1.03 to 1.04 Å and 2 C at 1.35 to 1.39 Å (C–N–C 124 to 125°)", "S": "1 C at 1.69 Å"}, "lowest_mixture_of_other_formulas": [{"formula": "NH4CH2O2N", "space_group": "Ibam", "share_of_atoms": 0.508, "formation_energy_eV_per_atom": -0.731, "structure_is_from": "the Materials Project"}, {"formula": "C", "share_of_atoms": 0.189}, {"formula": "(NH4)2S5", "space_group": "P2_1/c", "share_of_atoms": 0.158, "formation_energy_eV_per_atom": -0.3, "structure_is_from": "the Materials Project"}, {"formula": "(NH4)2SO4", "space_group": "Pna2_1", "share_of_atoms": 0.095, "formation_energy_eV_per_atom": -0.92, "structure_is_from": "the Materials Project"}, {"formula": "N2", "space_group": "P4_2/mnm", "share_of_atoms": 0.05, "formation_energy_eV_per_atom": -0.047, "structure_is_from": "the Materials Project"}], "energy_above_that_mixture_meV_per_atom": 61}, "measured": ["The calculation began from the structure of COD 2230227 (doi:10.1107/S1600536811016722).", "Measured: volume 9.54 Å³/atom (200 K, diffraction)."], "notes_on_the_results": {"notes": ["DFT reaches this structure both by itself and after a learned potential has taken the relaxation's first steps. No distortion of lower symmetry was looked for, except any that an order of spins or orbitals brings, so the crystal may be unstable against one.", "The strongest bonds, judged by their lengths, form separate C₄H₃O₂N₂S and NH₄ groups, and the shortest contact between those is H–O at 1.70 Å. Between atoms other than H it is O–N at 2.73 Å.", "No moments survive from a start with parallel spins.", "The band gap is direct, at Γ."]}, "run_times": {"relaxation_and_ground_state": ["The learned potential PET-MAD, first guess at the structure, which DFT may not use (68 atoms): 44 s on 4 vCPUs (AMD EPYC).", "r²SCAN+rVV10 single point, 2 runs (68 atoms, 18 k-points, spin-polarised): 24 to 26 s each on 16 vCPUs (Intel Xeon).", "r²SCAN+rVV10 relaxation, 4 runs (68 atoms): from 20 s (15 k-points, 5 steps) to 34 s (72 k-points, 2 steps) on 16 vCPUs (Intel Xeon), summing to 1.8 min.", "r²SCAN+rVV10 single point with band energies, 2 runs (68 atoms, 18 k-points): 17 s (bands at 5 k-points) and 26 s (bands at 48 k-points) on 16 vCPUs (Intel Xeon).", "Together these used 56 vCPU-minutes."]}}